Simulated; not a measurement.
{"formula": "C22H28Cd2Cl2N4O6", "space_group": "P-1", "property": "refractive index and optical absorption", "method": {"name": "r²SCAN+rVV10 by independent particles, moved to HSE06's gap, without excitons, local fields, phonons or spin–orbit coupling", "program": "dft", "known_error": "In our tests on 54 crystals with direct gaps over 1.2 eV, it missed the refractive index measured below the gap by 3% on average, while Abbe numbers were about a quarter too high, and absorption near the edge was often only half the measured."}, "notes": ["Local fields would lower the index and the absorption most for light polarised perpendicular to its chains.", "Coordinates of k are in the reciprocal axes of the conventional cell.", "The remaining notes are on the crystal's structure and ground state.", "The gap in r²SCAN+rVV10 is typically 20 to 30% too narrow, by our tests."], "values": {"refractive_index_at_long_wavelengths": 1.69, "electronic_permittivity": 2.84, "refractive_index_at_589_nm": 1.72, "refractive_index_at_589_nm_by_polarisation": {"at 26° from a": 1.54, "at 45° from c": 1.76, "at 23° from b": 1.85}, "birefringence_at_long_wavelengths": 0.278, "birefringence_at_589_nm": 0.319, "abbe_number": 26, "onset_of_direct_absorption_at_1_per_μm_eV": 4.64, "onset_above_band_gap_eV": 0.0, "onset_of_direct_absorption_at_10_per_μm_eV": 4.65, "direct_absorption_at_589_nm_per_μm": 0, "efficiency_of_an_ideal_solar_cell_0.5_μm_thick_by_direct_absorption_percent": 0.0}, "structure": {"cell": {"a": 7.177, "b": 9.408, "c": 10.245, "alpha": 98.9, "beta": 98.25, "gamma": 90.66}, "sites": [["N", "2i", 0.0175, 0.1849, 0.3071], ["N", "2i", 0.1966, 0.2566, 0.5023], ["H", "2i", 0.0556, 0.6429, 0.1957], ["H", "2i", 0.0545, 0.9215, 0.3689], ["H", "2i", 0.0687, 0.6116, 0.8697], ["H", "2i", 0.2123, 0.9789, 0.519], ["H", "2i", 0.2531, 0.7214, 0.4109], ["H", "2i", 0.251, 0.2458, 0.5988], ["H", "2i", 0.334, 0.5521, 0.5735], ["H", "2i", 0.3829, 0.8154, 0.6358], ["H", "2i", 0.36, 0.4323, 0.8526], ["H", "2i", 0.4181, 0.2695, 0.2898], ["H", "2i", 0.4404, 0.6263, 0.0482], ["H", "2i", 0.5418, 0.3465, 0.7749], ["H", "2i", 0.4304, 0.0781, 0.259], ["H", "2i", 0.4849, 0.8188, 0.9165], ["Cd", "2i", 0.1459, 0.963, 0.8677], ["C", "2i", 0.0167, 0.4248, 0.2262], ["C", "2i", 0.0627, 0.33, 0.3166], ["C", "2i", 0.0865, 0.5656, 0.2634], ["C", "2i", 0.0816, 0.0022, 0.4586], ["C", "2i", 0.0997, 0.146, 0.4198], ["C", "2i", 0.1758, 0.3768, 0.4406], ["C", "2i", 0.2002, 0.6106, 0.3868], ["C", "2i", 0.247, 0.5173, 0.4781], ["C", "2i", 0.359, 0.2069, 0.8495], ["C", "2i", 0.4635, 0.3481, 0.8586], ["C", "2i", 0.4878, 0.8202, 0.7248], ["O", "2i", 0.2711, 0.1475, 0.7389], ["O", "2i", 0.3552, 0.1512, 0.9545], ["O", "2i", 0.3897, 0.8081, 0.8344], ["Cl", "2i", 0.1417, 0.8746, 0.0927]], "relaxed_in": "r²SCAN+rVV10", "starting_structure": "a measured one from the Crystallography Open Database"}, "ground_state": {"method": "r²SCAN+rVV10", "program": "dft", "energy_above_hull_meV_per_atom": 135, "magnetic_order": "none"}, "notes_on_the_results": {"notes": ["Every transition is moved up by 0.75 eV, which makes the least direct gap 4.64 eV, as in HSE06. That is also its band gap.", "The transition across r²SCAN+rVV10's least direct gap, at the zone-boundary point k = (0, 0.5, 0), is allowed: its Kane energy 2|p|²/m is 2.24 eV, as a mean over polarisations.", "Some polarisation reaches 1 per μm at 4.64 eV, and at 4.94 eV all of them do, a spread of 0.30 eV. The first polarisation lies at 16° from b and the last at 26° from a, 87° apart.", "Up to 12 eV, the mean ε₂, smoothed, has peaks of 2.6 at 4.8 eV, 2.2 at 5.2 eV, 2.8 at 6.3 eV and 1.8 at 9.8 eV.", "The onsets share the error of HSE06's gap. In our tests on crystals other than halides to which it gave 4 to 6 eV, HSE06 missed 14 measured band gaps by 0.4 eV on average, nearly always too narrow, and 28 edges of absorption by as much, either way.", "The remaining notes are on the crystal's structure and ground state.", "Its volume ends 6% smaller than in the measured structure from which it began. The calculation leaves out thermal and zero-point expansion."]}, "run_times": {"this_property": ["HSE06 single point with band energies (64 atoms, 8 k-points, bands at 5 k-points): 51 s on 32 vCPUs (AMD EPYC).", "r²SCAN+rVV10 single point with independent-particle optics, 2 runs (64 atoms, 32 k-points): 44 s (1 k-point for the optics, 99 empty bands) and 24 min (160 empty bands) on 16 vCPUs (AMD EPYC).", "Together these used 7.1 vCPU-hours."]}}